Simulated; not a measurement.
{"formula": "Mn2TiV3(PO4)6", "space_group": "P1", "property": "magnetic ground state among collinear orders", "method": {"name": "r²SCAN+U (U = 1.7 eV on Mn, 1.4 eV on Ti and 1 eV on V)", "program": "dft", "known_error": "On oxides and halides with a U in our tests, it told rightly whether a magnet has a net moment or is an antiferromagnet in 158 of 184, missed measured ordered moments by 0.3 μB on average, and gave an order to 10 of 11 that really have none. Its competing phases and elements may have used any of our builds. Put on one zero, their energies agreed within 0.13 meV per atom in nine of ten, but about one magnetic run in fifty ended in another state."}, "notes": ["The moments are spins alone, and a site's is that within a sphere whose radius is about 0.4 of its atom's shortest bond.", "A label such as Mn1 counts that element's sites, in the structure's order.", "In our tests on oxides, the gap in r²SCAN with a U missed measured ones by 0.5 eV on average, and was about as often too wide as too narrow.", "With a U, an order of the d orbitals can distort a crystal far more than it really does."], "caution": "Some of these results are doubtful; see the notes after them.", "structure": {"cell": {"a": 8.528, "b": 8.539, "c": 8.549, "alpha": 90.21, "beta": 119.85, "gamma": 119.78}, "sites": [["Mn", "1a", 0, 0, 0], ["Mn", "1a", 0.0016, 0.4973, 0.4994], ["Ti", "1a", 0.7079, 0.6437, 0.3533], ["V", "1a", 0.2806, 0.8566, 0.1385], ["V", "1a", 0.2888, 0.3513, 0.6439], ["V", "1a", 0.7183, 0.1416, 0.8586], ["P", "1a", 0.2072, 0.457, 0.2518], ["P", "1a", 0.2088, 0.9561, 0.4589], ["P", "1a", 0.4956, 0.7473, 0.9546], ["P", "1a", 0.5, 0.249, 0.0397], ["P", "1a", 0.7892, 0.0424, 0.5388], ["P", "1a", 0.7901, 0.5375, 0.7484], ["O", "1a", 0.0203, 0.7607, 0.4346], ["O", "1a", 0.0377, 0.2635, 0.0903], ["O", "1a", 0.1778, 0.4317, 0.4175], ["O", "1a", 0.1778, 0.9475, 0.2649], ["O", "1a", 0.1851, 0.1163, 0.503], ["O", "1a", 0.1859, 0.6162, 0.1993], ["O", "1a", 0.3142, 0.0879, 0.0475], ["O", "1a", 0.325, 0.5815, 0.7611], ["O", "1a", 0.3695, 0.8039, 0.9874], ["O", "1a", 0.3867, 0.3174, 0.8799], ["O", "1a", 0.4219, 0.9902, 0.6167], ["O", "1a", 0.4348, 0.5046, 0.3175], ["O", "1a", 0.5633, 0.4928, 0.6814], ["O", "1a", 0.577, 0.0112, 0.379], ["O", "1a", 0.6089, 0.6821, 0.1168], ["O", "1a", 0.6247, 0.1915, 0.0066], ["O", "1a", 0.6736, 0.4136, 0.2347], ["O", "1a", 0.6803, 0.91, 0.9466], ["O", "1a", 0.8077, 0.8804, 0.4925], ["O", "1a", 0.8163, 0.3817, 0.8085], ["O", "1a", 0.8196, 0.0517, 0.7323], ["O", "1a", 0.822, 0.5594, 0.5843], ["O", "1a", 0.9619, 0.7318, 0.9108], ["O", "1a", 0.9801, 0.2366, 0.5646]], "relaxed_in": "r²SCAN+U (U = 1.7 eV on Mn, 1.4 eV on Ti and 1 eV on V)", "starting_structure": "a calculated one from the Materials Project"}, "values": {"magnetic_order": "antiferromagnetic", "kind_of_order_is_decided_in_this_method": false, "net_moment_μB_per_formula_unit": 0.0, "site_moments_μB": {"Mn1": [4.31, -4.31], "Mn2": [4.35, -4.35], "V3": [1.5, -1.5], "V2": [0.8, -0.8], "V1": [1.51, -1.51]}, "list_of_orders": [{"order": "Mn opposed to V (spins opposed in all of the Mn1–V1 pairs at 2.97 Å, none of the V2–V3 pairs at 4.45 Å, all of the Mn1–V2 pairs at 4.95 Å and all at 4.97 Å)", "energy_meV_per_magnetic_atom": -6.5}, {"order": "spins opposed in all of the Mn1–V1 pairs at 2.97 Å, none of the V2–V3 pairs at 4.45 Å, half of the Mn1–V2 pairs at 4.95 Å and all at 4.97 Å", "energy_meV_per_magnetic_atom": -6.5}, {"order": "spins opposed in all of the Mn1–V1 pairs at 2.97 Å, none of the V2–V3 pairs at 4.45 Å, half of the Mn1–V2 pairs at 4.95 Å and none at 4.97 Å", "energy_meV_per_magnetic_atom": -6.2}, {"order": "the ground state's order (spins opposed in all of the Mn1–V1 pairs at 2.97 Å, all of the V2–V3 pairs at 4.45 Å, half of the Mn1–V2 pairs at 4.95 Å and none at 4.97 Å)", "energy_meV_per_magnetic_atom": -3.1}, {"order": "parallel spins", "energy_meV_per_magnetic_atom": 0}]}, "ground_state": {"method": "r²SCAN+U", "program": "dft", "energy_above_hull_meV_per_atom": 5}, "notes_on_the_results": {"notes": ["By their coarse meshes of k-points, the list's energies can be several meV off.", "In r²SCAN the crystal comes out ferrimagnetic instead.", "The crystal's structure is within 0.1 Å of space group R3.", "The crystal's relaxation began in space group R3 with 36 atoms in the primitive cell, and didn't keep that symmetry.", "The magnetic order is undecided, since the lowest states are too close to rank with confidence. One of them has a net moment of 5.0 μB per formula unit, and the values are for another. Spins are opposed in all of the Mn1–V3 pairs at 2.95 Å and in all of the Mn1–V1 pairs at 2.95 Å. The spins form alternating (1 0 −1) layers, 1.0 to 2.5 Å apart.", "This is the lowest state found from 32 collinear starts. The list's distances and energies, per Mn or V atom, are from rougher runs with fewer k-points, on the structure relaxed from parallel spins. With the two compared states relaxed and with the full k-points, this state lies 5.5 meV per Mn or V atom below parallel spins. The order that is lowest in the list has no final run to set against this one, so the pattern of the opposed spins is in doubt. The list leaves out further states, from −5.9 up.", "The electrons with a U may settle in several states, and this is the lowest that a search found in this cell. The orbitals with a U have less symmetry than the starting structure, and the atoms were free to follow. A run that starts from free atoms' orbitals, with high parallel spins, ends instead in a metal. That lies 13 meV per atom above the lowest state that a search of the orbitals finds, with both on a starting guess that a learned potential had relaxed and DFT hadn't."]}}